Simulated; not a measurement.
{"formula": "Ba2MoO5", "space_group": "P1", "property": "surface energy and band edges", "of": {"face": "(0 0 1)", "terminations": ["O, with MoO at 1.65 Å beneath it as cut", "O, with Ba at 0.48 Å, O at 1.16 Å and Ba at 2.10 Å beneath it as cut"]}, "method": {"name": "r²SCAN on a slab, with HSE06 for the band edges that are marked so", "program": "dft", "known_error": "In our tests on ten faces, ionisation energies were on average 0.4 eV off in HSE06 and 0.8 in r²SCAN, and up to 1.1 and 1.7 too low (MgO), and seven faces' affinities 0.3 and 0.4 eV off on average, and up to 0.9 and 1.2; the surface energy is untested."}, "notes": ["The band edges are the crystal's own, and leave out the face's states in the gap, which either side may hold.", "The cut isn't flat, but goes round some atoms.", "The slab's two sides differ, so its energy and stress are their means, and any pair of numbers is in the order of the terminations.", "The slab is bare and stoichiometric. A learned potential (PET-OMat) chose its cut and starting positions, from which r²SCAN relaxed it, with its middle held. A reconstruction may have been missed.", "The remaining notes are on the crystal's structure and ground state.", "The gap in r²SCAN is typically 20 to 30% too narrow, by our tests."], "caution": "The crystal's structure or ground state is in some doubt; see the notes after the results.", "structure": {"cell": {"a": 4.436, "b": 11.704, "c": 11.982, "alpha": 90, "beta": 90.26, "gamma": 90.21}, "sites": [["Ba", "1a", 0, 0, 0], ["Ba", "1a", 0.0018, 0.0304, 0.3561], ["Ba", "1a", 0.0064, 0.53, 0.2794], ["Ba", "1a", 0.0198, 0.5007, 0.6353], ["Ba", "1a", 0.5083, 0.2306, 0.1346], ["Ba", "1a", 0.5209, 0.7013, 0.8562], ["Ba", "1a", 0.5223, 0.2012, 0.779], ["Ba", "1a", 0.5331, 0.7308, 0.5002], ["Mo", "1a", 0.1089, 0.929, 0.695], ["Mo", "1a", 0.4198, 0.8022, 0.1953], ["Mo", "1a", 0.4245, 0.3026, 0.4403], ["Mo", "1a", 0.9354, 0.4287, 0.9403], ["O", "1a", 0.0115, 0.8873, 0.5569], ["O", "1a", 0.0146, 0.8332, 0.8061], ["O", "1a", 0.0149, 0.1179, 0.1749], ["O", "1a", 0.021, 0.5733, 0.9057], ["O", "1a", 0.0226, 0.0733, 0.7291], ["O", "1a", 0.0281, 0.618, 0.4603], ["O", "1a", 0.0247, 0.8067, 0.1957], ["O", "1a", 0.0287, 0.3331, 0.8292], ["O", "1a", 0.0295, 0.3083, 0.4399], ["O", "1a", 0.0326, 0.3876, 0.0785], ["O", "1a", 0.504, 0.9239, 0.696], ["O", "1a", 0.5073, 0.1579, 0.4064], ["O", "1a", 0.5111, 0.1128, 0.9597], ["O", "1a", 0.508, 0.658, 0.2298], ["O", "1a", 0.5139, 0.8979, 0.3067], ["O", "1a", 0.5174, 0.3976, 0.3284], ["O", "1a", 0.5162, 0.8441, 0.0575], ["O", "1a", 0.5225, 0.6134, 0.6753], ["O", "1a", 0.5251, 0.3447, 0.578], ["O", "1a", 0.5402, 0.4228, 0.9394]], "relaxed_in": "r²SCAN", "starting_structure": "a calculated one from the Alexandria database", "slab": {"atoms": 64, "thickness_A": 24.0, "surface_cell": {"a": 4.44, "b": 11.7, "gamma": 90.2}}}, "values": {"mean_surface_energy_J_per_m2": 0.5, "ionisation_energy_eV": [6.0, 5.01], "electron_affinity_eV": [3.42, 2.43], "ionisation_energy_hse06_eV": [6.67, 5.7], "electron_affinity_hse06_eV": [3.08, 2.12], "filled_surface_states_above_valence_top_eV": 1.02, "mean_tensile_surface_stress_averaged_over_directions_N_per_m": 0.2, "outer_atoms_move_out_from_slab_middle_A": [{"O": -0.31}, {"O": -0.17}]}, "ground_state": {"method": "r²SCAN", "program": "dft", "energy_above_hull_meV_per_atom": 77, "magnetic_order": "none"}, "notes_on_the_results": {"notes": ["The cut breaks 13.5 Ba–O (2.40 to 3.26 Å) bonds per nm², besides 1.9 Ba–O (3.37 Å) contacts, for the two new faces together.", "The remaining notes are on the crystal's structure and ground state.", "The crystal lies 77 meV per atom above another structure of this formula, one built by analogy with a form of Ba₂IrO₅, in space group Pna2_1."]}, "run_times": {"this_property": ["The learned potential PET-OMat, first guess at the structure, which DFT may not use (32 atoms): 20 s on 4 vCPUs (AMD EPYC).", "The learned potential PET-OMat, screening and relaxations of candidate slabs, 5 runs (at most 128 atoms): from 2.2 min (1 face) to 20 min (15 faces) on 16 vCPUs (AMD EPYC), summing to 38 min.", "r²SCAN single point, 19 runs: from 10 s (32 atoms, 6 k-points, cell with vacuum) to 3.9 min (96 atoms, 10 k-points, cell with vacuum) on 16 vCPUs, summing to 22 min.", "r²SCAN relaxation in a fixed cell, 6 runs (cell with vacuum): from 25 s (32 atoms, 8 k-points, 7 steps) to 3.3 min (96 atoms, 4 k-points, 10 steps) on 16 vCPUs, summing to 6.8 min.", "r²SCAN single point with band energies, 4 runs: from 10 s (32 atoms, 20 k-points, bands at 1 k-point) to 3.6 min (96 atoms, 10 k-points, bands at 26 k-points, cell with vacuum) on 16 vCPUs (AMD EPYC), summing to 7.6 min.", "r²SCAN single point with band energies (32 atoms, 12 k-points, bands at 1 k-point): 33 s on 4 vCPUs (Intel Xeon).", "HSE06 single point with band energies (32 atoms, 20 k-points, bands at 2 k-points): 78 s on 32 vCPUs (Intel Xeon).", "HSE06 single point, 3 runs (cell with vacuum): from 82 s (32 atoms, 6 k-points) to 3.3 min (64 atoms, 3 k-points) on 16 vCPUs (Intel Xeon), summing to 7.8 min.", "Together these used 23 vCPU-hours.", "These runs were for 5 cuts of its faces together."]}}